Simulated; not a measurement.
{"formula": "Sc3Zn3Ga", "space_group": "Imm2", "property": "relaxed structure and formation energy", "method": {"name": "r²SCAN", "program": "dft", "known_error": "On alloys and other crystals with few anions or none in our tests, it missed measured formation enthalpies by 0.05 eV per atom and volumes by 1.5% on average."}, "notes": ["A learned potential took the relaxation's first steps, and DFT finished it. No distortion of lower symmetry was looked for, except any that an order of spins or orbitals brings, so the crystal may be unstable against one.", "The hull is built from a list of measured and predicted phases of these elements, in the same method. Most of those were relaxed by a learned potential and then loosely by DFT, which in a few left the potential's cell as it was.", "In our tests the cohesive energies of 22 transition metals missed by 0.4 eV per atom on average, and a compound carries its elements' errors in proportion.", "The states at the Fermi level are averaged over about 0.1 eV.", "A label such as Sc1 counts that element's sites, in the structure's order.", "Our list of phases has no other structure of this formula, so none was compared."], "caution": "Some of these results are doubtful; see the notes after them.", "structure": {"cell": {"a": 3.306, "b": 4.252, "c": 18.278}, "sites": [["Sc", "2a", 0, 0, 0], ["Sc", "2a", 0, 0, 0.393], ["Sc", "2b", 0, 0.5, 0.1974], ["Zn", "2a", 0, 0, 0.554], ["Zn", "2a", 0, 0, 0.8385], ["Zn", "2b", 0, 0.5, 0.7655], ["Ga", "2b", 0, 0.5, 0.6303]], "relaxed_in": "r²SCAN", "before_relaxation": {"source": "a calculated one from the Alexandria database", "space_group": "Imm2", "cell": {"a": 3.289, "b": 4.319, "c": 18.38}, "sites": [["Sc", "2a", 0, 0, 0], ["Sc", "2a", 0, 0, 0.3957], ["Sc", "2b", 0, 0.5, 0.198], ["Zn", "2a", 0, 0, 0.5539], ["Zn", "2a", 0, 0, 0.8409], ["Zn", "2b", 0, 0.5, 0.7673], ["Ga", "2b", 0, 0.5, 0.6309]]}}, "values": {"formation_energy_eV_per_atom": -0.439, "energy_above_hull_meV_per_atom": 58, "cohesive_energy_eV_per_atom": 3.2, "band_gap_eV": 0.0, "states_at_fermi_level_per_eV_per_atom": 0.59, "unenhanced_sommerfeld_coefficient_mJ_per_K2_per_mol_of_atoms": 1.4, "density_g_per_cm3": 5.18, "volume_Å3_per_atom": 18.35, "magnetic_order": "antiferromagnetic", "kind_of_order_is_decided_in_this_method": false, "net_moment_μB_per_formula_unit": 0.0, "dimensions_of_bonding": 3, "is_polar": true, "nearest_neighbours_Å": {"Zn–Ga": 2.47, "Zn–Zn": 2.51, "Sc–Zn": 2.86, "Sc–Ga": 2.9}, "neighbours": {"Sc1": "5 Zn (4 at 2.87 and 1 at 2.95 Å), 2 Ga at 2.90 Å and 6 Sc (2 at 3.31 and 4 at 3.33 Å)", "Sc2": "7 Zn (2 at 2.86, 4 at 2.87 and 1 at 2.94 Å) and 6 Sc (2 at 3.31 and 4 at 3.33 Å)", "Sc3": "4 Ga at 2.96 Å, 8 Zn (4 at 2.97, 2 at 3.06 and 2 at 3.10 Å) and 2 Sc at 3.31 Å", "Zn1": "2 Ga at 2.54 Å (113° apart) and 7 Sc (4 at 2.87, 1 at 2.94 and 2 at 3.10 Å)", "Zn2": "2 Zn at 2.51 Å (116° apart) and 7 Sc (4 at 2.87, 1 at 2.95 and 2 at 3.06 Å)", "Zn3": "1 Ga at 2.47 Å, 2 Zn at 2.51 Å and 6 Sc (2 at 2.86 and 4 at 2.97 Å)", "Ga": "3 Zn (1 at 2.47 and 2 at 2.54 Å) and 6 Sc (2 at 2.90 and 4 at 2.96 Å)"}, "shortest_distances_of_other_pairs_Å": {"Ga–Ga": 3.31}, "lowest_mixture_of_other_formulas": [{"formula": "ScZn", "space_group": "Pm-3m", "share_of_atoms": 0.571, "formation_energy_eV_per_atom": -0.407, "structure_is_from": "the Materials Project"}, {"formula": "ScZnGa", "space_group": "P6_3mc", "share_of_atoms": 0.429, "formation_energy_eV_per_atom": -0.617, "structure_is_from": "our own calculations"}], "energy_above_that_mixture_meV_per_atom": 58}, "notes_on_the_results": {"notes": ["The formation energy is relative to hcp Sc (ferromagnetic in r²SCAN, unlike the real metal; the moments lower it by about 40 meV per atom), hcp Zn and α-Ga.", "The magnetic order is undecided, since the lowest states are too close to rank with confidence. DFT often gives a metal weak moments that the real one lacks, so this one's may not be real."]}, "run_times": {"relaxation_and_ground_state": ["The learned potential PET-MAD, first guess at the structure, which DFT may not use (7 atoms): 16 s on 4 vCPUs (AMD EPYC).", "r²SCAN single point, 9 runs (7 atoms): from 11 s (336 k-points, light settings) to 3.4 min (288 k-points, spin-polarised, light settings) on 4 vCPUs (AMD EPYC), summing to 11 min.", "r²SCAN single point, 11 runs (spin-polarised): from 32 s (14 atoms, 144 k-points, light settings) to 17 min (14 atoms, 360 k-points) on 16 vCPUs, summing to 33 min.", "r²SCAN relaxation, 2 runs (7 atoms, 288 k-points, spin-polarised): 1.9 min (7 steps) and 2.0 min (6 steps) on 16 vCPUs.", "r²SCAN single point with band energies, 2 runs (14 atoms, 360 k-points, bands at 184 k-points, spin-polarised): 4.2 to 17 min each on 16 vCPUs (AMD EPYC).", "Together these used 16 vCPU-hours."]}}